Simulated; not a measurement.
{"series": "A molecule breaks one of its bonds on a bare surface (the surface: bare monoclinic ZrO₂(-111))", "what_changes": "the etchant", "about": "These values are gathered from the members' own records, and the series may have further members that aren't given here. A pair of members is compared in the methods that have both. The methods disagree on it if two put it in opposite orders, each by more than any stated margin, and it's otherwise too close to tell if one is within that margin. Signs are counted likewise. A percentage is null where the mean size is within the margin. Agreement between methods doesn't show that they're right.", "quantities": [{"quantity": "the barrier from the lowest earlier minimum on the surface to the saddle, in eV", "methods_and_checks": ["Plane-wave PAW DFT on slabs in VASP 6.6.1, with no zero-point terms. A learned potential proposed the structures, r²SCAN+rVV10 converged them, and any other method is a single point on those. This sort of step hasn't been checked against measurements. Where 17 saddles from the same search were set against experiments, mostly for small molecules on silicon and metals, r²SCAN+rVV10's energy from the gas was off by 0.38 eV on average (70% of their mean size), and too low in 16. These checks, and any counts of repeated searches, are from calculations in our DFT code, another code. The quickest 26 of 28 steps that were searched afresh in both codes had the same sort of outcome, though in one a search found only a part of the path. Their r²SCAN+rVV10 barriers and other energies differed by a mean 0.018 eV (under 2%), and by at most 0.05 eV but for two reaction energies (0.13 and 0.28 eV), whose searches probably found different products. The other 2 weren't compared. RPBE has no dispersion term, so can put a state that dispersion binds, as it does a large adsorbed molecule, far too high. The methods' agreement is therefore also counted without it."], "members": [{"member": "Br₂", "note": "Its own record lists a doubt.", "r²SCAN+rVV10": 0.28, "HSE06-D3(BJ)": 0.26, "rev-vdW-DF2": 0.39, "RPBE": 0.54}, {"member": "CF₃I", "r²SCAN+rVV10": 1.84, "HSE06-D3(BJ)": 2.06, "rev-vdW-DF2": 1.76, "RPBE": 2.02}, {"member": "CH₂F₂", "r²SCAN+rVV10": 1.4, "HSE06-D3(BJ)": 1.56, "rev-vdW-DF2": 1.29, "RPBE": 1.4}, {"member": "COF₂", "note": "A path with no barrier was found."}, {"member": "ClF₃", "note": "Other bonds changed too, so its value isn't this step's."}, {"member": "F₂", "note": "A path with no barrier was found."}, {"member": "PF₃", "note": "Its own record lists a doubt. Its path starts from an adduct with the surface, whose forming wasn't followed. Its path leads to F (on 1 Zr) + PF₂ (on 1 O and 2 Zr), in a form 0.93 eV above the lowest product found in r²SCAN+rVV10. The barrier to that one wasn't calculated.", "r²SCAN+rVV10": 0.08, "HSE06-D3(BJ)": 0.05, "rev-vdW-DF2": 0.05, "RPBE": -0.04}, {"member": "SF₄", "note": "A path with no barrier was found."}], "agreement": {"margin": 0.03, "all methods but RPBE": {"on_each_member's_sign": {"agree": 4, "disagree": 0}, "on_each_pair's_order": {"agree": 6, "disagree": 0}}, "all methods": {"on_each_member's_sign": {"agree": 3, "disagree": 1}, "on_each_pair's_order": {"agree": 6, "disagree": 0}}, "HSE06-D3(BJ) against r²SCAN+rVV10": {"on_each_member's_sign": {"agree": 4, "disagree": 0}, "on_each_pair's_order": {"agree": 6, "disagree": 0}, "mean_difference": 0.0825, "mean_absolute_difference_as_percent_of_the_mean_size": 11.9, "mean_absolute_difference_in_changes_between_members_as_percent_of_their_mean_size": 14.5}, "rev-vdW-DF2 against r²SCAN+rVV10": {"on_each_member's_sign": {"agree": 4, "disagree": 0}, "on_each_pair's_order": {"agree": 6, "disagree": 0}, "mean_difference": -0.0275, "mean_absolute_difference_as_percent_of_the_mean_size": 9.2, "mean_absolute_difference_in_changes_between_members_as_percent_of_their_mean_size": 11.1}, "RPBE against r²SCAN+rVV10": {"on_each_member's_sign": {"agree": 3, "disagree": 1}, "on_each_pair's_order": {"agree": 6, "disagree": 0}, "mean_difference": 0.08, "mean_absolute_difference_as_percent_of_the_mean_size": 15.6, "mean_absolute_difference_in_changes_between_members_as_percent_of_their_mean_size": 20.6}}}, {"quantity": "the largest rise on the whole way from the reactants to the products, any desorption included, in eV", "methods_and_checks": ["Plane-wave PAW DFT on slabs in VASP 6.6.1, with no zero-point terms. A learned potential proposed the structures, r²SCAN+rVV10 converged them, and any other method is a single point on those. This sort of step hasn't been checked against measurements. Where 17 saddles from the same search were set against experiments, mostly for small molecules on silicon and metals, r²SCAN+rVV10's energy from the gas was off by 0.38 eV on average (70% of their mean size), and too low in 16. These checks, and any counts of repeated searches, are from calculations in our DFT code, another code. The quickest 26 of 28 steps that were searched afresh in both codes had the same sort of outcome, though in one a search found only a part of the path. Their r²SCAN+rVV10 barriers and other energies differed by a mean 0.018 eV (under 2%), and by at most 0.05 eV but for two reaction energies (0.13 and 0.28 eV), whose searches probably found different products. The other 2 weren't compared. RPBE has no dispersion term, so can put a state that dispersion binds, as it does a large adsorbed molecule, far too high. The methods' agreement is therefore also counted without it."], "members": [{"member": "Br₂", "note": "Its own record lists a doubt.", "r²SCAN+rVV10": 0.28, "HSE06-D3(BJ)": 0.26, "rev-vdW-DF2": 0.39, "RPBE": 0.54}, {"member": "CF₃I", "r²SCAN+rVV10": 1.84, "HSE06-D3(BJ)": 2.06, "rev-vdW-DF2": 1.76, "RPBE": 2.32}, {"member": "CH₂F₂", "r²SCAN+rVV10": 1.4, "HSE06-D3(BJ)": 1.56, "rev-vdW-DF2": 1.29, "RPBE": 1.46}, {"member": "COF₂", "note": "A path with no barrier was found. The rise from the adsorbed complex is unknown."}, {"member": "ClF₃", "note": "Other bonds changed too, so its value isn't this step's."}, {"member": "F₂", "note": "No saddle was found.", "r²SCAN+rVV10": 0.0}, {"member": "PF₃", "note": "Its own record lists a doubt. Its path starts from an adduct with the surface, whose forming wasn't followed. Its path leads to F (on 1 Zr) + PF₂ (on 1 O and 2 Zr), in a form 0.93 eV above the lowest product found in r²SCAN+rVV10. The barrier to that one wasn't calculated.", "r²SCAN+rVV10": 0.08, "HSE06-D3(BJ)": 0.05, "rev-vdW-DF2": 0.05, "RPBE": 0.0}, {"member": "SF₄", "note": "A path with no barrier was found. The rise from the adsorbed complex is unknown."}], "agreement": {"margin": 0.03, "all methods but RPBE": {"on_each_member's_sign": {"agree": 4, "disagree": 0}, "on_each_pair's_order": {"agree": 6, "disagree": 0}}, "all methods": {"on_each_member's_sign": {"agree": 3, "disagree": 0, "too_close_to_tell": 1}, "on_each_pair's_order": {"agree": 6, "disagree": 0}}, "HSE06-D3(BJ) against r²SCAN+rVV10": {"on_each_member's_sign": {"agree": 4, "disagree": 0}, "on_each_pair's_order": {"agree": 6, "disagree": 0}, "mean_difference": 0.0825, "mean_absolute_difference_as_percent_of_the_mean_size": 11.9, "mean_absolute_difference_in_changes_between_members_as_percent_of_their_mean_size": 14.5}, "rev-vdW-DF2 against r²SCAN+rVV10": {"on_each_member's_sign": {"agree": 4, "disagree": 0}, "on_each_pair's_order": {"agree": 6, "disagree": 0}, "mean_difference": -0.0275, "mean_absolute_difference_as_percent_of_the_mean_size": 9.2, "mean_absolute_difference_in_changes_between_members_as_percent_of_their_mean_size": 11.1}, "RPBE against r²SCAN+rVV10": {"on_each_member's_sign": {"agree": 3, "disagree": 0, "too_close_to_tell": 1}, "on_each_pair's_order": {"agree": 6, "disagree": 0}, "mean_difference": 0.18, "mean_absolute_difference_as_percent_of_the_mean_size": 24.4, "mean_absolute_difference_in_changes_between_members_as_percent_of_their_mean_size": 29.4}}}, {"quantity": "the saddle's energy from the gas, in eV", "methods_and_checks": ["Plane-wave PAW DFT on slabs in VASP 6.6.1, with no zero-point terms. A learned potential proposed the structures, r²SCAN+rVV10 converged them, and any other method is a single point on those. This sort of step hasn't been checked against measurements. Where 17 saddles from the same search were set against experiments, mostly for small molecules on silicon and metals, r²SCAN+rVV10's energy from the gas was off by 0.38 eV on average (70% of their mean size), and too low in 16. These checks, and any counts of repeated searches, are from calculations in our DFT code, another code. The quickest 26 of 28 steps that were searched afresh in both codes had the same sort of outcome, though in one a search found only a part of the path. Their r²SCAN+rVV10 barriers and other energies differed by a mean 0.018 eV (under 2%), and by at most 0.05 eV but for two reaction energies (0.13 and 0.28 eV), whose searches probably found different products. The other 2 weren't compared. RPBE has no dispersion term, so can put a state that dispersion binds, as it does a large adsorbed molecule, far too high. The methods' agreement is therefore also counted without it."], "members": [{"member": "Br₂", "note": "Its own record lists a doubt.", "r²SCAN+rVV10": -0.58, "HSE06-D3(BJ)": -0.64, "rev-vdW-DF2": -0.43, "RPBE": 0.52}, {"member": "CF₃I", "r²SCAN+rVV10": 1.14, "HSE06-D3(BJ)": 1.3, "rev-vdW-DF2": 1.18, "RPBE": 2.32}, {"member": "CH₂F₂", "r²SCAN+rVV10": 0.57, "HSE06-D3(BJ)": 0.86, "rev-vdW-DF2": 0.63, "RPBE": 1.46}, {"member": "COF₂", "note": "A path with no barrier was found."}, {"member": "ClF₃", "note": "Its own record lists a doubt. Its path leads to ClF₂ (on 1 O) + F (on 1 Zr), in a form 1.77 eV above the lowest product found in r²SCAN+rVV10. The barrier to that one wasn't calculated.", "r²SCAN+rVV10": -1.5, "HSE06-D3(BJ)": -1.28, "rev-vdW-DF2": -1.4, "RPBE": -0.61}, {"member": "F₂", "note": "A path with no barrier was found."}, {"member": "PF₃", "note": "Its own record lists a doubt. Its path starts from an adduct with the surface, whose forming wasn't followed. Its path leads to F (on 1 Zr) + PF₂ (on 1 O and 2 Zr), in a form 0.93 eV above the lowest product found in r²SCAN+rVV10. The barrier to that one wasn't calculated.", "r²SCAN+rVV10": -1.42, "HSE06-D3(BJ)": -1.46, "rev-vdW-DF2": -1.21, "RPBE": -0.14}, {"member": "SF₄", "note": "A path with no barrier was found."}], "agreement": {"margin": 0.03, "all methods but RPBE": {"on_each_member's_sign": {"agree": 5, "disagree": 0}, "on_each_pair's_order": {"agree": 9, "disagree": 1}}, "all methods": {"on_each_member's_sign": {"agree": 4, "disagree": 1}, "on_each_pair's_order": {"agree": 9, "disagree": 1}}, "HSE06-D3(BJ) against r²SCAN+rVV10": {"on_each_member's_sign": {"agree": 5, "disagree": 0}, "on_each_pair's_order": {"agree": 9, "disagree": 1}, "mean_difference": 0.114, "mean_absolute_difference_as_percent_of_the_mean_size": 14.8, "mean_absolute_difference_in_changes_between_members_as_percent_of_their_mean_size": 13.2}, "rev-vdW-DF2 against r²SCAN+rVV10": {"on_each_member's_sign": {"agree": 5, "disagree": 0}, "on_each_pair's_order": {"agree": 10, "disagree": 0}, "mean_difference": 0.112, "mean_absolute_difference_as_percent_of_the_mean_size": 10.7, "mean_absolute_difference_in_changes_between_members_as_percent_of_their_mean_size": 5.9}, "RPBE against r²SCAN+rVV10": {"on_each_member's_sign": {"agree": 4, "disagree": 1}, "on_each_pair's_order": {"agree": 10, "disagree": 0}, "mean_difference": 1.07, "mean_absolute_difference_as_percent_of_the_mean_size": 102.5, "mean_absolute_difference_in_changes_between_members_as_percent_of_their_mean_size": 14.7}}}, {"quantity": "the adsorption energy, in eV", "methods_and_checks": ["Plane-wave PAW DFT on slabs in VASP 6.6.1, with no zero-point terms. A learned potential proposed the structures, r²SCAN+rVV10 converged them, and any other method is a single point on those. This sort of step hasn't been checked against measurements. Where 17 saddles from the same search were set against experiments, mostly for small molecules on silicon and metals, r²SCAN+rVV10's energy from the gas was off by 0.38 eV on average (70% of their mean size), and too low in 16. These checks, and any counts of repeated searches, are from calculations in our DFT code, another code. The quickest 26 of 28 steps that were searched afresh in both codes had the same sort of outcome, though in one a search found only a part of the path. Their r²SCAN+rVV10 barriers and other energies differed by a mean 0.018 eV (under 2%), and by at most 0.05 eV but for two reaction energies (0.13 and 0.28 eV), whose searches probably found different products. The other 2 weren't compared. RPBE has no dispersion term, so can put a state that dispersion binds, as it does a large adsorbed molecule, far too high. The methods' agreement is therefore also counted without it."], "members": [{"member": "Br₂", "note": "Its own record lists a doubt.", "r²SCAN+rVV10": -0.86, "HSE06-D3(BJ)": -0.9, "rev-vdW-DF2": -0.82, "RPBE": -0.02}, {"member": "CF₃I", "r²SCAN+rVV10": -0.71, "HSE06-D3(BJ)": -0.76, "rev-vdW-DF2": -0.59, "RPBE": 0.29}, {"member": "CH₂F₂", "r²SCAN+rVV10": -0.84, "HSE06-D3(BJ)": -0.69, "rev-vdW-DF2": -0.67, "RPBE": 0.05}, {"member": "COF₂", "r²SCAN+rVV10": -0.76, "HSE06-D3(BJ)": -0.6, "rev-vdW-DF2": -0.58, "RPBE": 0.2}, {"member": "PF₃", "note": "Its own record lists a doubt. Its path starts from an adduct with the surface, whose forming wasn't followed. The gas can also bind as an adduct, at -1.49 eV in r²SCAN+rVV10.", "r²SCAN+rVV10": -0.71}, {"member": "SF₄", "r²SCAN+rVV10": -0.94, "HSE06-D3(BJ)": -0.78, "rev-vdW-DF2": -0.83, "RPBE": 0.12}], "agreement": {"margin": 0.03, "all methods but RPBE": {"on_each_member's_sign": {"agree": 5, "disagree": 0}, "on_each_pair's_order": {"agree": 5, "disagree": 3, "too_close_to_tell": 2}}, "all methods": {"on_each_member's_sign": {"agree": 0, "disagree": 4, "too_close_to_tell": 1}, "on_each_pair's_order": {"agree": 4, "disagree": 4, "too_close_to_tell": 2}}, "HSE06-D3(BJ) against r²SCAN+rVV10": {"on_each_member's_sign": {"agree": 5, "disagree": 0}, "on_each_pair's_order": {"agree": 5, "disagree": 3, "too_close_to_tell": 2}, "mean_difference": 0.076, "mean_absolute_difference_as_percent_of_the_mean_size": 13.6, "mean_absolute_difference_in_changes_between_members_as_percent_of_their_mean_size": 110.7}, "rev-vdW-DF2 against r²SCAN+rVV10": {"on_each_member's_sign": {"agree": 5, "disagree": 0}, "on_each_pair's_order": {"agree": 7, "disagree": 0, "too_close_to_tell": 3}, "mean_difference": 0.124, "mean_absolute_difference_as_percent_of_the_mean_size": 15.1, "mean_absolute_difference_in_changes_between_members_as_percent_of_their_mean_size": 60.7}, "RPBE against r²SCAN+rVV10": {"on_each_member's_sign": {"agree": 0, "disagree": 4, "too_close_to_tell": 1}, "on_each_pair's_order": {"agree": 7, "disagree": 2, "too_close_to_tell": 1}, "mean_difference": 0.95, "mean_absolute_difference_as_percent_of_the_mean_size": 115.6, "mean_absolute_difference_in_changes_between_members_as_percent_of_their_mean_size": 98.2}}}, {"quantity": "the reaction energy, in eV", "methods_and_checks": ["Plane-wave PAW DFT on slabs in VASP 6.6.1, with no zero-point terms. A learned potential proposed the structures, r²SCAN+rVV10 converged them, and any other method is a single point on those. This sort of step hasn't been checked against measurements. Where 17 saddles from the same search were set against experiments, mostly for small molecules on silicon and metals, r²SCAN+rVV10's energy from the gas was off by 0.38 eV on average (70% of their mean size), and too low in 16. These checks, and any counts of repeated searches, are from calculations in our DFT code, another code. The quickest 26 of 28 steps that were searched afresh in both codes had the same sort of outcome, though in one a search found only a part of the path. Their r²SCAN+rVV10 barriers and other energies differed by a mean 0.018 eV (under 2%), and by at most 0.05 eV but for two reaction energies (0.13 and 0.28 eV), whose searches probably found different products. The other 2 weren't compared. RPBE has no dispersion term, so can put a state that dispersion binds, as it does a large adsorbed molecule, far too high. The methods' agreement is therefore also counted without it. A member's note names its product. In a plain one just one of the gas's bonds has parted, no halogen has taken the site of one of the surface's anions, and no two of those have bonded. A product that has reacted further can lie far lower, and so doesn't compare with plain ones."], "members": [{"member": "Br₂", "note": "Its own record lists a doubt. Its path ends as Br (on 1 O) + Br (on 1 Zr). It's to the lowest product found, which is at another bond or site than the path. The path's own is -0.70 eV in r²SCAN+rVV10. The lowest product found is Br (on 1 O) + Br (on 2 Zr).", "r²SCAN+rVV10": -1.18, "HSE06-D3(BJ)": -1.29, "rev-vdW-DF2": -0.93, "RPBE": 0.15}, {"member": "CF₃I", "note": "Its path ends as CF₃ (on 1 O and 1 Zr) + I (on 2 Zr). It's to the lowest product found, which is at another bond or site than the path. The path's own is -2.97 eV in r²SCAN+rVV10. r²SCAN+rVV10 chose that product, and in RPBE the record's other one is lower. The lowest product found with no other bond of the gas parted is another form of CF₃ (on 1 O and 1 Zr) + I (on 2 Zr).", "r²SCAN+rVV10": -3.04, "HSE06-D3(BJ)": -3.18, "rev-vdW-DF2": -2.59, "RPBE": -1.32}, {"member": "CH₂F₂", "note": "Its path ends as CH₂F (on 1 O) + F (on 1 Zr). It's to the lowest product found, which is at another bond or site than the path. The path's own is -2.13 eV in r²SCAN+rVV10. The lowest product found with no other bond of the gas parted is CH₂F (on 1 O and 1 Zr) + F (on 1 Zr).", "r²SCAN+rVV10": -2.49, "HSE06-D3(BJ)": -2.34, "rev-vdW-DF2": -2.24, "RPBE": -1.31}, {"member": "COF₂", "note": "Its path ends as COF (on 1 O and 1 Zr) + F (on 1 Zr). It's to the lowest product found, which is at another bond or site than the path. The path's own is -3.07 eV in r²SCAN+rVV10. The lowest product found with no other bond of the gas parted is COF (on 1 O and 1 Zr) + F (on 3 Zr).", "r²SCAN+rVV10": -3.23, "HSE06-D3(BJ)": -3.03, "rev-vdW-DF2": -2.89, "RPBE": -1.96}, {"member": "ClF₃", "note": "Its own record lists a doubt. Its path ends as ClF₂ (on 1 O) + F (on 1 Zr). It's to the lowest product found, which is at another bond or site than the path. The path's own is -1.64 eV in r²SCAN+rVV10. The lowest product found with no other bond of the gas parted is ClF₂ (on 1 O and 2 Zr) + F (on 1 Zr).", "r²SCAN+rVV10": -3.41, "HSE06-D3(BJ)": -3.33, "rev-vdW-DF2": -3.01, "RPBE": -1.92}, {"member": "F₂", "note": "Its path ends as F (on 1 O and 1 Zr) + F (on 1 Zr), with the surface's Zr91–O101 parted. It's to the lowest product found, which is at another bond or site than the path. The path's own is -2.47 eV in r²SCAN+rVV10. The lowest product found is F (on 1 Zr) + F (on 3 Zr), which leaves two unpaired electrons on the surface's anions.", "r²SCAN+rVV10": -4.13, "HSE06-D3(BJ)": -3.67, "rev-vdW-DF2": -3.55, "RPBE": -2.97}, {"member": "PF₃", "note": "Its own record lists a doubt. Its path starts from an adduct with the surface, whose forming wasn't followed. Its path ends as F (on 1 Zr) + PF₂ (on 1 O and 2 Zr). It's to the lowest product found, which is at another bond or site than the path. The path's own is -1.50 eV in r²SCAN+rVV10. The lowest product found with no other bond of the gas parted is F (on 3 Zr) + PF₂ (on 1 O and 1 Zr).", "r²SCAN+rVV10": -2.43, "HSE06-D3(BJ)": -2.32, "rev-vdW-DF2": -2.12, "RPBE": -1.11}, {"member": "SF₄", "note": "Its path ends as F (on 1 Zr) + SF₃ (on 1 O and 2 Zr).", "r²SCAN+rVV10": -3.06, "HSE06-D3(BJ)": -3.0, "rev-vdW-DF2": -2.71, "RPBE": -1.57}], "agreement": {"margin": 0.03, "all methods but RPBE": {"on_each_member's_sign": {"agree": 8, "disagree": 0}, "on_each_pair's_order": {"agree": 24, "disagree": 2, "too_close_to_tell": 2}}, "all methods": {"on_each_member's_sign": {"agree": 7, "disagree": 1}, "on_each_pair's_order": {"agree": 22, "disagree": 3, "too_close_to_tell": 3}}, "HSE06-D3(BJ) against r²SCAN+rVV10": {"on_each_member's_sign": {"agree": 8, "disagree": 0}, "on_each_pair's_order": {"agree": 24, "disagree": 1, "too_close_to_tell": 3}, "mean_difference": 0.101, "mean_absolute_difference_as_percent_of_the_mean_size": 5.7, "mean_absolute_difference_in_changes_between_members_as_percent_of_their_mean_size": 21.8}, "rev-vdW-DF2 against r²SCAN+rVV10": {"on_each_member's_sign": {"agree": 8, "disagree": 0}, "on_each_pair's_order": {"agree": 27, "disagree": 0, "too_close_to_tell": 1}, "mean_difference": 0.366, "mean_absolute_difference_as_percent_of_the_mean_size": 12.8, "mean_absolute_difference_in_changes_between_members_as_percent_of_their_mean_size": 12.9}, "RPBE against r²SCAN+rVV10": {"on_each_member's_sign": {"agree": 7, "disagree": 1}, "on_each_pair's_order": {"agree": 25, "disagree": 1, "too_close_to_tell": 2}, "mean_difference": 1.37, "mean_absolute_difference_as_percent_of_the_mean_size": 47.7, "mean_absolute_difference_in_changes_between_members_as_percent_of_their_mean_size": 22.1}}}]}